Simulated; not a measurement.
{"formula": "C7H6CuIN4", "space_group": "C2", "property": "orbital make-up of the electronic states", "method": {"name": "r²SCAN+rVV10, with Löwdin's projections of the states", "program": "our DFT code", "known_error": "In our tests on 61 crystals, our DFT code and VASP agreed within 0.05 eV on a centre and 1 point on a share nine times in ten, but another choice of orbitals often changes a share by 10 to 60% of itself, and typically moves a centre by 0.1 eV, or by 0.3 for an early metal's d and 0.7 for a metal's p."}, "notes": ["Our DFT code projects the states on free atoms' orbitals, made orthogonal by Löwdin's method, and our own script averages over energy, so counts and shares are approximate.", "A shell's centre is the mean energy of the middle 80% of its filled states, over all its element's atoms, and its marks are the means around their 10% and 90% points. Its count includes its share of the bonds, so a formally empty shell has one too.", "What a shell has below the lowest energy that is counted, as in the 2s bands of N, O and F, is left out, so its count can be short.", "Energies are from the valence-band top, and states are counted down to −12 eV. A shell may have gaps between its marks, so its centre is a mean and needn't be a level. Weight in a distant band can pull a mark far out, and the centre too.", "The shares of the highest filled and the lowest empty state are means over any states that are degenerate with them. Those within 0.3 eV can differ, since a flatter band nearby can outweigh that state.", "The rest of the states lies in shells that aren't named, such as most elements' outer s, or in no orbital, as between the atoms. Most metals' empty p shells aren't projected on, so their neighbours' counts and shares take in part of that weight.", "These states are calculated without spin–orbit coupling, which would split I 5p.", "The remaining notes are on the crystal's structure and ground state.", "r²SCAN binds monovalent Cu in halides too weakly against divalent Cu and the metal, by 0.3 to 0.5 eV for each Cu atom in our tests against measurement. So it makes the real CuCl, CuBr and CuI unstable, and halides with less Cu too stable.", "r²SCAN+rVV10 puts Cu's and Ag's filled d levels too high, so such a compound's gap is typically 0.6 to 1.1 eV too narrow, and can close."], "structure": {"cell": {"a": 20.887, "b": 6.067, "c": 7.303, "beta": 102.88}, "sites": [["Cu", "2a", 0, 0.003, 0], ["Cu", "2b", 0, 0.0844, 0.5], ["C", "4c", 0.0914, 0.4257, 0.4123], ["C", "4c", 0.0981, 0.3479, 0.1276], ["C", "4c", 0.1641, 0.8518, 0.3756], ["C", "4c", 0.1664, 0.6623, 0.2712], ["C", "4c", 0.2105, 0.013, 0.3671], ["C", "4c", 0.2446, 0.4789, 0.7446], ["C", "4c", 0.2472, 0.2813, 0.8425], ["N", "4c", 0.0542, 0.253, 0.3587], ["N", "4c", 0.0581, 0.2051, 0.1765], ["N", "4c", 0.1203, 0.4902, 0.2714], ["N", "4c", 0.2092, 0.623, 0.1657], ["H", "4c", 0.0978, 0.5074, 0.5465], ["H", "4c", 0.1109, 0.3575, -0.007], ["H", "4c", 0.1268, 0.8747, 0.4561], ["H", "4c", 0.2107, 0.1649, 0.4454], ["H", "4c", 0.2086, 0.6034, 0.7584], ["H", "4c", 0.2133, 0.2481, 0.932], ["I", "4c", 0.0655, 0.8283, 0.7791]], "relaxed_in": "r²SCAN+rVV10", "starting_structure": "a measured one from the Crystallography Open Database"}, "values": {"filled_shells": {"Cu 3d": {"electrons_per_atom": 9.8, "centre_eV": -0.89, "lower_mark_eV": -3.0, "upper_mark_eV": -0.1}, "C 2p": {"electrons_per_atom": 2.3, "centre_eV": -6.45, "lower_mark_eV": -9.6, "upper_mark_eV": -3.0}, "N 2p": {"electrons_per_atom": 2.9, "centre_eV": -5.83, "lower_mark_eV": -9.2, "upper_mark_eV": -2.9}, "H 1s": {"electrons_per_atom": 0.6, "centre_eV": -7.59, "lower_mark_eV": -9.9, "upper_mark_eV": -5.3}, "I 5p": {"electrons_per_atom": 5.6, "centre_eV": -2.43, "lower_mark_eV": -3.4, "upper_mark_eV": -0.4}}, "shares_within_0.3_eV_of_the_valence_band_top_percent": {"Cu 3d": 70, "I 5p": 16, "N 2p": 6, "C 2p": 2, "the rest": 5}, "shares_within_0.3_eV_of_the_conduction_band_bottom_percent": {"C 2p": 70, "N 2p": 24, "Cu 3d": 1, "the rest": 5}, "shares_of_the_highest_filled_state_percent": {"Cu 3d": 66, "I 5p": 23, "N 2p": 5, "C 2p": 1, "the rest": 5}, "shares_of_the_lowest_empty_state_percent": {"C 2p": 66, "N 2p": 27, "Cu 3d": 1, "the rest": 6}}, "ground_state": {"method": "r²SCAN+rVV10", "program": "our DFT code", "energy_above_hull_meV_per_atom": 243, "magnetic_order": "none"}, "run_times": {"this_property": ["Our DFT code, r²SCAN+rVV10 single point with density of states (38 atoms, 100 k-points, 800-point k-mesh for the density of states): 3.4 min on 16 vCPUs (AMD EPYC)."]}}